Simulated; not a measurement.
{"formula": "CsRb3Mg2Sn2", "space_group": "Pm", "property": "band gap", "method": {"name": "HSE06, without phonons or spin–orbit coupling, but for the values that name the coupling", "program": "dft", "known_error": "In our tests on 27 semiconductors to which it gave under 1 eV, HSE06 missed the measured gap by 0.2 eV on average."}, "notes": ["The change that spin–orbit coupling makes to the gap is from HSE06 made self-consistent with it.", "Coordinates of k are in the reciprocal axes of the conventional cell."], "structure": {"cell": {"a": 7.29, "b": 6.745, "c": 7.497, "beta": 104.75}, "sites": [["Cs", "1a", 0, 0, 0], ["Rb", "1a", 0.3424, 0, 0.6679], ["Rb", "1b", 0.0772, 0.5, 0.3886], ["Rb", "1b", 0.7355, 0.5, 0.7228], ["Mg", "2c", 0.5417, 0.2501, 0.1968], ["Sn", "1a", 0.7783, 0, 0.4499], ["Sn", "1b", 0.3011, 0.5, 0.9465]], "relaxed_in": "r²SCAN", "starting_structure": "a calculated one from the Open Quantum Materials Database"}, "values": {"band_gap_eV": 0.49, "gap_type": "indirect", "valence_top_at": "zone-boundary point k = (0.5, 0, −0.5)", "conduction_bottom_at": "Γ", "least_direct_gap_eV": 0.68, "least_direct_gap_at": "Γ", "band_gap_with_spin_orbit_eV": 0.5, "least_direct_gap_with_spin_orbit_eV": 0.68}, "ground_state": {"method": "r²SCAN", "program": "dft", "energy_above_hull_meV_per_atom": 3, "band_gap_eV": 0.44, "band_gap_with_spin_orbit_eV": 0.45, "magnetic_order": "none"}, "run_times": {"this_property": ["HSE06 single point with band energies, 2 runs (8 atoms): 6 s (12 k-points, bands at 1 k-point) and 23 s (40 k-points, bands at 5 k-points) on 16 vCPUs.", "HSE06+SOC single point with band energies (8 atoms, 12 k-points, bands at 1 k-point): 78 s on 16 vCPUs (Intel Xeon).", "Together these used 29 vCPU-minutes."]}}